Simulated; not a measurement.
{"formula": "YbNi3", "space_group": "R-3m", "property": "a calculation that gave no result", "of": {"calculation": "a slab", "settings": {"faces": 3, "most_electrons": 2100, "hybrid_electrons": 1200, "states": true, "thickness": 12, "hybrid": false}, "face": "(0 0 0 1)", "cut": "2 of 2"}, "method": {"name": "a slab, for the crystal as relaxed in r²SCAN", "program": "dft"}, "notes": ["The remaining notes are on the crystal's structure and ground state.", "r²SCAN binds trivalent Yb too weakly, by about 0.6 eV for each Yb atom beyond its usual error, and divalent YbCl₂ by 0.4, in our tests against measurement. It also puts Yb's filled 4f levels too high, which narrows the gap of a compound of divalent Yb or closes it.", "r²SCAN can give a metal moments that are too large, or that the real one lacks, and can choose the wrong order."], "caution": "Some of these results are doubtful; see the notes after them.", "structure": {"cell": {"a": 4.902, "c": 23.964}, "sites": [["Yb", "3a", 0, 0, 0], ["Yb", "6c", 0, 0, 0.1402], ["Ni", "3b", 0, 0, 0.5], ["Ni", "6c", 0, 0, 0.3329], ["Ni", "18h", 0.1667, 0.8333, 0.4145]], "relaxed_in": "r²SCAN", "starting_structure": "a calculated one from the Materials Project"}, "ground_state": {"method": "r²SCAN", "program": "dft", "energy_above_hull_meV_per_atom": 0, "magnetic_order": "ferromagnetic", "kind_of_order_is_decided_in_this_method": false}, "notes_on_the_results": {"notes": ["Those differ slightly, which adds to the error of any difference between the runs, and can by itself fail a check.", "The slab of (0 0 0 1) gave no values. A run needed more time or memory than it was given.", "The remaining notes are on the crystal's structure and ground state.", "The magnetic order is undecided, since the lowest states are too close to rank with confidence.", "Spin–orbit coupling takes the ground state's density of states at the Fermi level from 1.64 to 2.25 per eV per atom. So large a change may come from a sharp peak, and is then unreliable."]}, "run_times": {"this_calculation": ["The learned potential PET-OMat, first guess at the structure, which DFT may not use (12 atoms): 7 s on 4 vCPUs (Intel Xeon).", "The learned potential PET-OMat, screening and relaxations of candidate slabs, 3 runs (at most 96 atoms): from 54 s (1 face) to 3.2 min (13 faces) on 16 vCPUs, summing to 5.2 min.", "r²SCAN relaxation in a fixed cell, with its SCF unconverged (36 atoms, 40 k-points, spin-polarised, cell with vacuum): 23 min on 16 vCPUs (AMD EPYC).", "r²SCAN relaxation in a fixed cell (36 atoms, 40 k-points, spin-polarised, cell with vacuum, 6 steps): 3.2 h on 32 vCPUs (Intel Xeon).", "r²SCAN relaxation in a fixed cell (24 atoms, 64 k-points, spin-polarised, cell with vacuum, 5 steps): 34 min on 16 vCPUs (AMD EPYC).", "r²SCAN single point, with its SCF unconverged, 2 runs (spin-polarised, cell with vacuum): 25 min (24 atoms, 144 k-points) and 47 min (36 atoms, 84 k-points) on 16 vCPUs (Intel Xeon).", "r²SCAN single point, with its SCF unconverged, 2 runs (48 atoms, 84 k-points, spin-polarised, cell with vacuum): 59 min to 2.3 h each on 32 vCPUs (Intel Xeon).", "r²SCAN single point, 2 runs (spin-polarised, cell with vacuum): 42 min (24 atoms, 144 k-points) and 3.4 h (36 atoms, 84 k-points) on 32 vCPUs (Intel Xeon).", "r²SCAN single point, 6 runs (spin-polarised): from 99 s (12 atoms, 1,296 k-points) to 23 min (36 atoms, 84 k-points, cell with vacuum) on 16 vCPUs, summing to 65 min.", "r²SCAN relaxation in a fixed cell, 3 runs (spin-polarised, cell with vacuum): from 6.0 min (48 atoms, 40 k-points, 5 steps) to 26 min (72 atoms, 20 k-points, 4 steps) on 16 vCPUs, summing to 41 min.", "r²SCAN single point, out of memory (48 atoms, 84 k-points, spin-polarised, cell with vacuum): 5 s on 32 vCPUs (Intel Xeon).", "Together these used 406 vCPU-hours."]}}